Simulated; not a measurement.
{"material": "amorphous As₃₆Ge₂₄Te₄₀", "family": "selector and phase-change alloys", "design": {"base": "As", "second": "Ge", "second_percent": 24, "third": "Te", "third_percent": 40, "fourth": null, "fourth_percent": 0}, "nominal_atomic_percent": {"As": 36.0, "Ge": 24.0, "Te": 40.0}, "method": "One cell of this glass, which learned potentials quenched from the melt and DFT then relaxed. One cell's values scatter about the glass's. The melts were cooled under a load, which was chosen to bring six trial glasses near their measured densities. So fast a quench leaves more disorder than a real glass has, and the composition may really crystallise or unmix. VASP then calculated the cells in r²SCAN+rVV10 at one k-point, without spin. A cell counts as relaxed if no force is over 0.15 eV/Å. A learned potential proposes how the ions follow a strain or a field, and directions in which it slides are pinned. That can leave one cell's modulus a fifth too high. The moduli are Voigt's averages, an upper bound. Neighbours are counted within 0.4 Å of the sum of their covalent radii but not across four-membered rings, and their means are over the atoms. The mean bond length averages each kind of bond's median. The formation energy is from the elements' crystals and molecules, whose runs had their own cutoff and k-meshes, with no correction. The electrons' responses are plain r²SCAN's. The spectrum is of independent electrons on a finer mesh, with the empty bands raised by HSE06's shift. Tauc's line is fitted where α is 100,000 to 400,000 per cm. The index is at 1550 nm, from that spectrum alone. The index leaves out the defects' absorption, below the Tauc gap or under 0.25 eV in r²SCAN. A nearly gapless cell's index can be a fifth from the others'.", "check_against_measurements": {"summary": "Against measurements on chalcogenide films and glasses, this method's mean error, and its root-mean-square error in a change, were: density 3% low and 4% (32 cases, and 1 with no value); Young's modulus 14% low and 20% (32 cases); index 7% high and 11% (18 cases); dielectric constant κ 4% high and 24% (8 cases, and 2 with no value); Tauc gap 22% low and 29% (27 cases). Over amorphous materials of all sorts, they were 1% high and 2% for 50 bond lengths, and 1% high and 13% for 53 coordination numbers. Between like materials the Tauc gap did no better than predicting no change. There were too few cases to judge dielectric constant κ. No formation energy or thermal conductivity was compared.", "properties": {"density": {"bar": "met", "least_change_taken_as_resolved": "10%"}, "Young's modulus": {"bar": "missed, with an error in a change of 20%, against a bar of 13% and 44% for predicting no change", "least_change_taken_as_resolved": "22%"}, "refractive index": {"bar": "missed, with an error in a change of 11%, against a bar of 3.5% and 22% for predicting no change", "least_change_taken_as_resolved": "13%"}, "mean bond length": {"bar": "missed, with an error in a change of 2.7% among films, against a bar of 2% and 22% for predicting no change", "least_change_taken_as_resolved": "4%"}, "mean coordination number": {"bar": "missed, with an error in a change of 13% (15% among films), against a bar of 10% and 69% for predicting no change", "least_change_taken_as_resolved": "17%"}}, "failed": {"Tauc gap, between like materials": "an error in a change of 29%, against a bar of 9% and 24% for predicting no change"}}, "atoms_in_the_cell": {"As": 36, "Ge": 24, "Te": 40}, "density_g_per_cm3": 5.212, "youngs_modulus_gpa": 24.767, "mean_coordination": 2.86, "mean_bond_length_angstrom": 2.583, "formation_energy_ev_per_atom": 0.07, "refractive_index": 4.233, "tauc_gap_ev": 0.643, "bulk_modulus_gpa": 18.454, "shear_modulus_gpa": 9.703, "hse06_gap_between_levels_at_gamma_ev": 0.697, "failures": ["It gave no response to a field. The electrons didn't reach self-consistency."], "structure_from_the_learned_potential": {"cubic_cell_side_angstrom": 14.489, "positions_angstrom": {"As": [[12.001, 10.144, 5.08], [8.843, 9.119, 3.911], [14.102, 12.859, 5.956], [13.965, 0.567, 7.194], [13.09, 11.567, 7.791], [13.276, 3.891, 5.51], [5.617, 8.486, 5.493], [2.184, 4.531, 0.251], [11.498, 0.69, 7.095], [7.619, 13.785, 0.655], [11.165, 9.195, 3.016], [6.261, 12.095, 1.868], [13.852, 5.713, 8.895], [11.181, 5.671, 1.515], [13.263, 13.944, 1.803], [4.533, 7.871, 8.983], [9.147, 5.23, 0.222], [0.047, 8.954, 1.803], [11.69, 3.386, 12.134], [11.046, 3.063, 4.679], [5.287, 10.82, 6.232], [10.78, 11.318, 1.816], [2.531, 8.662, 1.961], [12.76, 11.312, 11.114], [14.173, 6.662, 2.693], [4.034, 5.915, 13.844], [13.742, 13.058, 9.637], [0.629, 10.7, 11.687], [3.778, 9.74, 12.82], [12.722, 3.717, 7.936], [14.113, 1.613, 4.955], [7.881, 2.734, 11.771], [8.463, 8.051, 1.761], [1.704, 10.558, 8.355], [11.807, 0.678, 4.61], [1.596, 12.339, 10.059]], "Ge": [[9.464, 9.838, 0.33], [4.137, 10.223, 8.342], [4.245, 3.005, 8.79], [2.683, 7.932, 14.084], [3.076, 0.023, 0.687], [11.538, 3.357, 2.282], [9.427, 6.721, 12.786], [3.215, 5.486, 11.564], [5.928, 3.033, 4.832], [13.272, 0.958, 14.263], [1.886, 12.136, 6.514], [5.567, 2.41, 12.793], [9.608, 3.197, 13.456], [12.404, 7.234, 10.338], [0.185, 2.373, 9.017], [6.062, 9.133, 13.588], [6.645, 0.969, 2.117], [11.804, 8.082, 6.468], [4.979, 13.897, 8.761], [6.148, 2.57, 7.237], [0.698, 12.031, 13.74], [12.992, 11.841, 0.552], [8.128, 5.927, 6.227], [3.437, 2.563, 1.332]], "Te": [[1.568, 3.575, 12.182], [10.446, 5.362, 10.717], [8.2, 11.759, 3.641], [5.978, 3.262, 1.002], [4.829, 13.914, 3.236], [10.433, 6.336, 5.021], [0.031, 9.752, 4.435], [7.776, 11.069, 13.286], [8.065, 1.648, 4.134], [0.175, 7.901, 13.268], [2.237, 7.54, 10.258], [5.895, 8.356, 1.584], [1.247, 13.701, 2.574], [3.646, 7.158, 6.627], [10.677, 8.554, 8.732], [2.073, 3.698, 7.583], [11.755, 12.909, 12.977], [8.289, 3.896, 7.863], [3.011, 11.325, 0.378], [11.113, 8.641, 13.2], [1.165, 0.087, 13.066], [8.782, 0.327, 11.595], [2.229, 6.113, 2.987], [3.258, 11.008, 4.602], [10.742, 12.749, 7.739], [6.572, 5.467, 4.185], [7.102, 0.186, 7.513], [4.003, 1.071, 10.511], [3.438, 2.635, 4.008], [14.08, 2.853, 1.831], [14.247, 7.298, 6.891], [5.436, 11.708, 10.042], [10.196, 1.537, 0.912], [5.841, 14.192, 13.257], [11.185, 1.409, 10.537], [5.357, 4.823, 10.234], [7.471, 8.198, 7.343], [13.68, 5.526, 0.25], [3.052, 14.353, 7.03], [7.047, 7.372, 11.895]]}}, "structure_relaxed_by_dft": {"cubic_cell_side_angstrom": 14.488, "positions_angstrom": {"As": [[12.011, 10.189, 5.085], [8.857, 9.193, 3.911], [14.076, 12.878, 5.874], [13.959, 0.564, 7.159], [13.093, 11.556, 7.747], [13.283, 3.994, 5.419], [5.679, 8.442, 5.468], [2.154, 4.5, 0.256], [11.475, 0.709, 7.063], [7.595, 13.715, 0.671], [11.176, 9.184, 3.028], [6.265, 12.075, 2.013], [13.792, 5.71, 8.93], [11.17, 5.721, 1.481], [13.216, 14.003, 1.756], [4.56, 7.826, 8.979], [9.134, 5.272, 0.222], [0.062, 8.946, 1.941], [11.734, 3.382, 12.166], [11.042, 3.162, 4.679], [5.286, 10.779, 6.231], [10.826, 11.279, 1.758], [2.55, 8.606, 2.006], [12.684, 11.331, 11.091], [14.15, 6.576, 2.714], [4.018, 5.89, 13.877], [13.737, 13.054, 9.594], [0.563, 10.675, 11.588], [3.734, 9.746, 12.81], [12.647, 3.766, 7.832], [14.1, 1.676, 4.898], [7.907, 2.706, 11.743], [8.474, 8.046, 1.758], [1.702, 10.595, 8.317], [11.793, 0.738, 4.561], [1.627, 12.361, 10.053]], "Ge": [[9.486, 9.809, 0.271], [4.111, 10.184, 8.337], [4.195, 3.017, 8.84], [2.666, 7.921, 14.102], [2.983, 14.477, 0.703], [11.491, 3.398, 2.264], [9.397, 6.734, 12.746], [3.219, 5.478, 11.595], [5.995, 3.035, 4.887], [13.184, 1.002, 14.152], [1.881, 12.181, 6.469], [5.586, 2.371, 12.823], [9.608, 3.215, 13.457], [12.385, 7.278, 10.355], [0.075, 2.475, 8.967], [6.021, 9.175, 13.583], [6.656, 0.914, 2.166], [11.842, 8.118, 6.514], [4.938, 13.918, 8.785], [6.168, 2.627, 7.328], [0.689, 11.964, 13.689], [12.962, 11.896, 0.511], [8.239, 5.931, 6.234], [3.433, 2.527, 1.336]], "Te": [[1.541, 3.569, 12.186], [10.477, 5.351, 10.729], [8.243, 11.811, 3.78], [5.996, 3.209, 1.04], [4.792, 13.944, 3.277], [10.551, 6.325, 5.049], [0.075, 9.761, 4.515], [7.771, 11.086, 13.274], [8.079, 1.523, 4.216], [0.217, 7.843, 13.171], [2.258, 7.515, 10.241], [5.897, 8.38, 1.573], [1.177, 13.696, 2.575], [3.775, 7.034, 6.607], [10.67, 8.618, 8.773], [2.02, 3.702, 7.583], [11.723, 12.983, 12.933], [8.387, 3.914, 7.878], [2.973, 11.279, 0.409], [11.13, 8.637, 13.069], [1.09, 0.033, 13.039], [8.781, 0.276, 11.657], [2.191, 6.053, 3.03], [3.256, 10.968, 4.587], [10.758, 12.717, 7.724], [6.779, 5.407, 4.125], [7.124, 0.244, 7.658], [3.919, 1.054, 10.563], [3.519, 2.596, 4.041], [14.066, 2.867, 1.807], [14.295, 7.294, 6.94], [5.431, 11.698, 10.016], [10.176, 1.546, 0.916], [5.798, 14.147, 13.272], [11.152, 1.407, 10.538], [5.372, 4.808, 10.283], [7.552, 8.228, 7.316], [13.782, 5.484, 0.234], [3.077, 14.397, 6.995], [6.982, 7.397, 11.879]]}}, "run_times": ["melt and quench on a learned NEP in LAMMPS, and an anneal on PET-MAD-S 1.6, 6 runs (100 atoms): 1,053 to 1,197 s each on 4 vCPUs (AMD EPYC).", "r²SCAN+rVV10 relaxation in VASP, 6 runs (100 atoms): 301 to 1,341 s each on 16 vCPUs (AMD EPYC, Intel Xeon).", "r²SCAN response to a field in VASP, with no result, 3 runs: 118 to 7,532 s each on 16 vCPUs (AMD EPYC).", "r²SCAN+rVV10 elastic constants in VASP, 6 runs (100 atoms): 879 to 1,145 s each on 16 vCPUs (AMD EPYC, Intel Xeon).", "HSE06 levels in VASP, 4 runs (100 atoms): 180 to 275 s each on 16 vCPUs (AMD EPYC, Intel Xeon).", "r²SCAN optical spectrum in VASP, 4 runs (100 atoms): 399 to 803 s each on 16 vCPUs (AMD EPYC, Intel Xeon).", "r²SCAN response to a field in VASP (100 atoms): 1,895 s on 16 vCPUs (Intel Xeon).", "r²SCAN+rVV10 force constants in VASP (100 atoms): 455 s on 16 vCPUs (AMD EPYC)."]}